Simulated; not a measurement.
{"molecule": "SnMe3(OAc)", "what": "The cross section and rate for the ionisation of (acetato)trimethyltin by electrons, with its polarisability, in the gas", "formula": "C5H12O2Sn", "ligands": {"Me": "methyl", "OAc": "acetato"}, "about": "Each species is calculated as one molecule in vacuum, in its lowest form found. Molecules are chosen to fill series, and some have never been made.", "series": ["The ions of MMe3(OAc), in the gas", "The ions of SnMe3X, in the gas"], "method": {"structure": "The lowest form found of the neutral, a singlet, from starts that the learned potential OrbMol-v2 proposed. It was relaxed in ωB97X-D3(BJ), in PySCF.", "cross_section": "The binary-encounter-Bethe (BEB) model of Kim and Rudd (Phys. Rev. A 50, 3954), a formula with no fitted constant, on the binding and kinetic energies of Hartree–Fock orbitals from PySCF 2.15.1. Those are in def2-TZVP. The level with the largest share (61%) of the orbital that ωB97X-D3(BJ)'s ion lacks is moved to ωB97M-V's vertical ionisation energy, as is any that lies above that, and the others keep Hartree–Fock's energies, which are often too deep. The rates depend strongly on those levels, so they're rougher than the peak. It's the total over all the ions that a collision gives, but leaves out excitation followed by autoionisation. Orbitals of like energies are listed together. Atoms beyond Ne have that basis uncontracted, and SBKJC core potentials, after Huo and Kim (Chem. Phys. Lett. 319, 576). Ionisation from those cores is left out.", "on_G₀W₀'s_levels": "The same sum, on ωB97X-D3(BJ)'s orbitals in that basis, with their binding energies from PySCF's G₀W₀ (density-fitted, by analytic continuation), and with no level moved. Each estimates a band of the photoelectron spectrum, without spin–orbit coupling, though beyond about 20 eV a real band often breaks up into satellites. Levels that DFT puts deeper than 40 eV only keep DFT's energies, and are marked so. A level's make-up is Löwdin's, in the free atoms' orbitals.", "dipole_and_polarisability": "ωB97M-V without its VV10 term, in PySCF, with all electrons in x2c-TZVPPall and diffuse functions. The polarisability is the electronic part alone, from the dipole in small static fields."}, "checks_against_measurements": ["On 13 measured peak cross sections of main-group molecules (etchants, CO2 and halides of Si, Ga, Ge and Sn), BEB on Hartree–Fock's levels is off by a mean of 1.54 Å² (20.6%), and it misses the limits that were set beforehand (20% in values, 50% in their differences, and 85% of those with the right sign). Its mean signed error is -9.8%, and its largest is 3.71 Å². Its differences between related molecules are 38% off, and 10 of the 11 that are clearly not zero have the right sign. On those 13, BEB on G₀W₀'s levels is off by 22.7%, and misses the limits too. On 7 more (alcohols, oxides of nitrogen and C2H2), which are too few to judge, the two are off by 12.5% and 20.6%, or 16.1% and 19.5% with a rough value for SiMe4.", "The rates, and the cross sections away from the peak, aren't checked.", "On 240 measured photoelectron bands up to 20 eV, of 50 small closed-shell molecules with no metal (matched in order), G₀W₀ is off by a mean of 0.24 eV (1.6%) and at most 1.0 eV, which passes the limit of 3% that was set beforehand. On 58 measured first bands of closed shells, many with heavy atoms, G₀W₀ is off by a mean of 0.15 eV (1.3%) and at most 0.5 eV, which passes the limit of 3% that was set beforehand. Radicals' aren't checked.", "On 16 measured polarisabilities (of hydrides, halides, three metallocenes and OsO4), ωB97M-V is off by a mean of 0.31 Å³ (3.6%), which passes the limit of 6% that was set beforehand, as do its trends. It had no case like this one, so this counts as unchecked."], "vertical_ionisation_energy_eV": {"ωB97M-V": 9.73, "PBE0-D3(BJ)": 9.26, "r²SCAN-D4": 8.96, "B2GP-PLYP-D3(BJ)": 9.83}, "Hartree–Fock_orbitals_[binding_eV,kinetic_eV,electrons]": [[10.9, 27.8, 4], [11.9, 58.7, 2, "moved to the ionisation energy"], [12.3, 58.4, 2], [12.8, 52.9, 2], [14.6, 35.7, 2], [14.9, 26.5, 6], [15.2, 25.3, 4], [15.2, 29.8, 4], [15.8, 26.4, 2], [17.1, 37.1, 2], [18.0, 46.7, 2], [18.1, 54.7, 2], [20.7, 54.6, 2], [25.0, 32.7, 4], [25.7, 30.2, 2], [27.2, 38.3, 2], [35.7, 76.7, 2], [38.8, 67.4, 2], [306.1, 436.0, 10], [559.0, 794.4, 4]], "BEB_cross_section_Å²": {"10 eV": 0.0246, "12 eV": 0.489, "15 eV": 1.78, "20 eV": 5.98, "30 eV": 12.4, "50 eV": 17.9, "70 eV": 19.2, "100 eV": 18.9, "200 eV": 15.2, "500 eV": 8.99, "1000 eV": 5.47}, "its_peak": {"eV": 78, "Å²": 19.3}, "BEB_rate_coefficient_for_Maxwellian_electrons_m³_per_s": {"kT = 2 eV": {"value": 3.1e-16, "with_the_methods'_highest_and_lowest_ionisation_energies": [3.1e-16, 3.7e-16]}, "kT = 3 eV": {"value": 2.9e-15, "with_the_methods'_highest_and_lowest_ionisation_energies": [2.8e-15, 3.2e-15]}, "kT = 5 eV": {"value": 2.1e-14, "with_the_methods'_highest_and_lowest_ionisation_energies": [2.1e-14, 2.2e-14]}, "kT = 10 eV": {"value": 1.2e-13, "with_the_methods'_highest_and_lowest_ionisation_energies": [1.2e-13, 1.2e-13]}}, "on_G₀W₀'s_levels": {"G₀W₀_levels_[binding_eV,kinetic_eV,electrons,make-up]": [[10.1, 52.3, 2, "57% O 2p, 32% C 2p"], [10.4, 33.3, 2, "63% C 2p"], [10.5, 40.6, 2, "48% C 2p, 32% O 2p"], [11.1, 56.8, 2, "81% O 2p"], [11.4, 53.9, 2, "63% O 2p, 23% C 2p"], [13.5, 37.5, 2, "44% C 2p, 28% O 2p"], [13.9, 33.2, 2, "51% C 2p, 33% H 1s"], [14.1, 28.2, 6, "57% C 2p, 36% H 1s"], [14.3, 25.7, 6, "59% C 2p, 35% H 1s"], [14.8, 28.8, 2, "54% C 2p"], [15.7, 35.8, 2, "51% C 2p, 33% O 2p"], [16.0, 49.9, 4, "46% O 2p, 28% C 2p"], [18.4, 51.1, 2, "38% O 2p"], [22.1, 33.6, 4, "52% C 2s, 39% H 1s"], [22.6, 30.6, 2, "51% C 2s, 36% H 1s"], [23.9, 38.7, 2, "47% C 2s, 24% H 1s"], [29.9, 78.0, 2, "67% O 2s, 28% C 2p"], [32.7, 67.6, 2, "54% O 2s, 25% C 2s"], [280.0, 435.5, 10, "99% C 1s", "DFT's"], [522.5, 793.8, 4, "100% O 1s", "DFT's"]], "BEB_cross_section_Å²": {"12 eV": 0.631, "15 eV": 2.44, "20 eV": 7.35, "30 eV": 14.4, "50 eV": 20.2, "70 eV": 21.5, "100 eV": 21.0, "200 eV": 16.8, "500 eV": 9.86, "1000 eV": 5.98}, "its_peak": {"eV": 75, "Å²": 21.6}, "BEB_rate_coefficient_for_Maxwellian_electrons_m³_per_s": {"kT = 2 eV": 3.9e-16, "kT = 3 eV": 3.6e-15, "kT = 5 eV": 2.6e-14, "kT = 10 eV": 1.4e-13}, "agreement": "Its first level, at 10.07 eV, is 3% above ωB97M-V's vertical ionisation energy without its spin–orbit shift. Its peak is 12% above that on Hartree–Fock's levels, and its rate at kT = 3 eV is 25% above theirs."}, "in_ωB97M-V": {"dipole_moment_D": 1.47, "mean_polarisability_Å³": 16.0}, "atoms_in_ωB97X-D3(BJ)_Å": "Sn 0.000 0.000 0.000; C 1.921 -0.780 -0.424; H 2.705 -0.158 0.032; H 1.998 -1.797 -0.011; H 2.072 -0.830 -1.510; C -0.206 0.556 2.042; H 0.435 1.419 2.277; H 0.081 -0.280 2.695; H -1.250 0.827 2.259; C -0.781 1.469 -1.308; H -0.446 1.270 -2.335; H -1.880 1.428 -1.282; H -0.461 2.476 -1.002; O -1.325 -1.577 0.034; C -1.381 -2.117 -1.164; C -2.322 -3.291 -1.288; O -0.711 -1.684 -2.096; H -3.340 -2.972 -1.021; H -2.307 -3.687 -2.310; H -2.027 -4.074 -0.574", "run_times": ["ωB97X-D3(BJ) relaxations of a neutral species, with its vibrations, and its single points in four functionals and with spin–orbit coupling, and its ions at that structure, its Hartree–Fock orbitals and its dipole in small fields, in PySCF (20 atoms): 886 s on 8 vCPUs (AMD EPYC).", "ωB97X-D3(BJ) single points of a neutral and its cation, with the neutral's Hartree–Fock orbitals and G0W0 levels, in PySCF (20 atoms): 125 s on 8 vCPUs (Intel Xeon)."]}